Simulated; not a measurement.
{"formula": "Sr2NiRh", "space_group": "R3m", "property": "orbital make-up of the electronic states", "method": {"name": "r²SCAN+rVV10, with Löwdin's projections of the states", "program": "our DFT code", "known_error": "In our tests on 61 crystals, our DFT code and VASP agreed within 0.05 eV on a centre and 1 point on a share nine times in ten, but another choice of orbitals often changes a share by 10 to 60% of itself, and typically moves a centre by 0.1 eV, or by 0.3 for an early metal's d and 0.7 for a metal's p."}, "notes": ["Our DFT code projects the states on free atoms' orbitals, made orthogonal by Löwdin's method, and our own script averages over energy, so counts and shares are approximate.", "A shell's centre is the mean energy of the middle 80% of its filled states, over all its element's atoms, and its marks are the means around their 10% and 90% points. Its count includes its share of the bonds, so a formally empty shell has one too.", "Energies are from the Fermi level, and states are counted down to −12 eV. A shell may have gaps between its marks, so its centre is a mean and needn't be a level. Weight in a distant band can pull a mark far out, and the centre too.", "Densities of states are of both spins, and are converged to about 5%, except beside narrow peaks and in dips. Those at the Fermi level are averaged over about 0.1 eV, so beside a steep edge they take in its tail.", "The rest of the states lies in shells that aren't named, such as most elements' outer s, or in no orbital, as between the atoms. Most metals' empty p shells aren't projected on, so their neighbours' counts and shares take in part of that weight.", "The empty d shell of Sr is projected on for the shares, and not for the counts.", "The d shell of Sr is wide enough to take in part of the neighbours' states, so its weight at the Fermi level can be too high."], "caution": "The crystal's structure or ground state is in some doubt; see the notes after the results.", "structure": {"cell": {"a": 4.166, "c": 24.036}, "sites": [["Sr", "3a", 0, 0, 0], ["Sr", "3a", 0, 0, 0.1645], ["Ni", "3a", 0, 0, 0.4154], ["Rh", "3a", 0, 0, 0.7491]], "relaxed_in": "r²SCAN+rVV10", "starting_structure": "a calculated one from the Alexandria database"}, "values": {"filled_shells": {"Ni 3d": {"electrons_per_atom": 8.9, "centre_eV": -1.5, "lower_mark_eV": -2.8, "upper_mark_eV": -0.3}, "Rh 4d": {"electrons_per_atom": 8.8, "centre_eV": -2.07, "lower_mark_eV": -3.2, "upper_mark_eV": -0.4}}, "states_at_the_fermi_level_per_eV_per_atom": 1.13, "mean_states_per_eV_per_atom_in_ranges_from_the_fermi_level": {"−1.5 to 0 eV": 1.67, "−0.3 to 0 eV": 1.68, "0 to 0.3 eV": 0.57, "0 to 1.5 eV": 0.66}, "shares_at_the_fermi_level_percent": {"Ni 3d": 37, "Rh 4d": 30, "Sr 4d": 20, "the rest": 12}, "states_at_the_fermi_level_per_eV_per_atom_of_its_element": {"Sr 4d": 0.45, "Ni 3d": 1.69, "Rh 4d": 1.38}}, "ground_state": {"method": "r²SCAN+rVV10", "program": "our DFT code", "energy_above_hull_meV_per_atom": 0, "magnetic_order": "antiferromagnetic", "kind_of_order_is_decided_in_this_method": false}, "notes_on_the_results": {"notes": ["Within 1.5 eV of the Fermi level the density of states, per eV and atom and averaged over about 0.1 eV, is highest (2.32) at −1.35 eV. It stays above half of that from −1.58 to −0.93 eV, which reaches beyond those 1.5 eV. Within 1.5 eV of the Fermi level it is lowest (0.32) at +0.65 eV.", "The remaining notes are on the crystal's structure and ground state.", "The magnetic order is undecided, since the lowest states are too close to rank with confidence. DFT often gives a metal weak moments that the real one lacks, so this one's may not be real."]}, "run_times": {"this_property": ["Our DFT code, r²SCAN+rVV10 single point with density of states, 2 runs (8 atoms, 10×10×10 k-mesh, 18×18×18 k-mesh for the density of states, spin-polarised): 5.3 to 6.2 min each on 16 vCPUs (AMD EPYC).", "Of these, the runs added for the analysis of the shells (methods run: r²SCAN+rVV10) used 1.7 vCPU-hours.", "Of these, the runs added for the analysis of the Fermi level (methods run: r²SCAN+rVV10) used 86 vCPU-minutes.", "A calculation may also rest on runs that weren't added for it."]}}